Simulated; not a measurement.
{"fragment": "SiIOCH(CH2N(CH3)2)(CH3)", "formula": "SiC5H12NOI", "face": "NiSi₂(111)", "about": "Part of a network of reactions for the thermal atomic layer deposition of NiSi2 on itself. The slab was cut from the crystal at rev-vdW-DF2's lattice (a = 5.437 Å), and is 10.9 Å thick, with its lowest 50% of atoms held and Si outermost. In rev-vdW-DF2 it had the lowest surface energy of 18 endings of 9 low-index faces that aren't polar, each in its smallest cell, at chemical potentials midway between those of the film's equilibria with its two neighbouring solids. In rev-vdW-DF2's tests of this slab with Cl, CO and an adatom, a finer k-mesh than the energies' moved an energy of adsorption by up to 0.02 eV (2.5%), a wider cell (where the site was the same) by 0.009 eV (1.1%), and more held layers by 0.01 eV (1.2%), where the percentages are of those energies' mean size.", "method": "Plane-wave PAW DFT. rev-vdW-DF2 made the structures and vibrations, from starts that learned potentials proposed, and r²SCAN+rVV10, optB88-vdW and RPBE are single points on those structures. optB88-vdW is close kin to rev-vdW-DF2, so their agreement shows little, and RPBE has no dispersion, so it binds large fragments too weakly. A star marks what is adsorbed. Each fragment is alone in its cell on a clean face, where a film that grows is crowded and rough. Energies are electronic, with no zero-point energy unless they say so. The slab is Ni36Si72, with its lowest 54 atoms held, in a cell of 1.15 nm² by 30 Å, with a dipole correction. Its k-mesh is 2×2 shifted for structures and 3×3 shifted for energies, which are extrapolated from a Gaussian smearing of 0.2 eV. Each energy had a search for lower electronic states. rev-vdW-DF2's also tested for a magnet, and the other methods have spin only where it found one. Free molecules and solids were relaxed in rev-vdW-DF2 too, in cells and meshes of their own, and each method has one cutoff for them and the slab. Atoms count as bonded within 1.22 times the sum of their covalent radii plus 0.1 Å, and hollows of different stacking aren't told apart. Wavenumbers are with the slab held still, so by the reduced mass the stretch of a bond to one of its atoms is too low, by up to about half where that atom is much the lighter.", "search": "The learned potential PET-MAD relaxed 112 starts, which were made by docking it at random sites. It then tried 96 changes to the lowest. Another learned potential relaxed 144 more starts. DFT relaxed 5 of the proposed structures.", "known_errors": ["Against 9 binding energies of H, O and small molecules on Ru, Rh and Ir, derived from measurements, the mean absolute error was 0.33 eV (29% of the mean size) in rev-vdW-DF2, 0.49 (43%) in r²SCAN+rVV10, 0.33 (29%) in optB88-vdW and 0.29 (25%) in RPBE. In rev-vdW-DF2, all of them were too strong. RPBE's error is mostly that of NH₃ and two alkanes, which it binds too weakly or not at all. In rev-vdW-DF2, 7 differences between them of over 0.2 eV (0.61 on average) were 25% off, and 100% had the right sign. So rev-vdW-DF2 missed our pass mark (0.2 eV and 25%, with differences under 50% off and 85% right in sign). Trends between faces are barely tested. No measured case had a halogen, a precursor or a large ligand, or was on Mo or a compound.", "A random 75 early fragments were searched again, about three times as hard and from another seed. In rev-vdW-DF2 that found a state over 0.1 eV lower (3% of a mean formation energy) in 6 of them, by at most 0.8 eV. The larger ones among them had had about 50 to 65 starts on PET-MAD, where later ones have 112."], "first_starts_that_became_something_else_on_PET-MAD": {"SiOCH(CH2N(CH3)2)(CH3)* + I*": 8, "cyclo[CH(CH3)CH2N(CH3)2SiO]* + I*": 4, "dmap* + SiI*": 3, "cyclo[CH(CH3)CH2N(CH3)2SiIO]*": 2}, "formation_energy_eV": {"reaction": "5 CH4(g) + NH3(g) + H2O(g) + SiH4(g) + HI(g) → SiIOCH(CH2N(CH3)2)(CH3)* + 9 H2(g)", "rev-vdW-DF2": 1.87, "r²SCAN+rVV10": 2.32, "optB88-vdW": 1.7, "RPBE": 4.93, "range": "3.23 eV, 119% of their mean size (0.62 eV without RPBE)", "signs": "agree"}, "in_rev-vdW-DF2": {"bonded": "N to 1 Si; Si to 1 Ni and 2 Si", "bonds_to_the_slab_Å": {"N10–Si(s)": [2.14], "Si20–Si(s)": [2.39, 2.44], "Si20–Ni(s)": [2.72]}, "own_bonds_Å": {"C1–C5": 1.52, "C5–C7": 1.54, "C7–N10": 1.51, "N10–C11": 1.49, "N10–C15": 1.48, "C5–O19": 1.45, "O19–Si20": 1.67, "Si20–I21": 2.66}, "bader_charge_e": -0.18, "bader_charges_e": {"C1": 0.03, "C5": 0.47, "C7": 0.25, "N10": -1.07, "C11": 0.27, "C15": 0.28, "O19": -1.33, "Si20": 1.07, "I21": -0.44}, "work_function_eV": {"clean": 4.74, "with_it": 4.0}, "d_band_centre_of_the_bonded_atoms_when_clean_eV": -2.67, "largest_move_of_a_slab_atom_Å": 0.19, "wavenumbers_cm-1": "26 37 52 64 91 116 131 138 176 195 218 224 243 272 280 303 330 345 356 426 444 474 500 731 798 867 883 927 964 998 1022 1071 1091 1104 1137 1166 1211 1257 1296 1333 1357 1366 1384 1407 1418 1426 1430 1433 1442 1451 1454 2871 2910 2931 2935 2949 2953 3002 3008 3018 3035 3036 3047", "poses_and_their_eV_above_it_on_the_structures_mesh": [["N to 1 Si; Si to 1 Ni and 2 Si", 0.0], ["N to 1 Si; O to 1 Si; Si to 1 Ni and 2 Si", 0.02], ["N to 1 Si; O to 1 Si; Si to 1 Ni and 2 Si", 0.15], ["Si to 1 Ni and 2 Si", 0.18], ["N to 1 Si; Si to 1 Ni and 2 Si; I to 1 Si", 0.23]], "structure_Å": "C1 0.00 0.00 4.51; H2 1.04 0.31 4.64; H3 -0.18 -0.88 5.15; H4 -0.65 0.82 4.85; C5 -0.27 -0.36 3.06; H6 -0.04 0.51 2.40; C7 -1.73 -0.79 2.82; H8 -1.75 -1.63 2.11; H9 -2.16 -1.15 3.77; N10 -2.69 0.25 2.28; C11 -4.06 -0.18 2.64; H12 -4.16 -0.21 3.74; H13 -4.26 -1.18 2.22; H14 -4.78 0.53 2.23; C15 -2.47 1.62 2.82; H16 -3.22 2.28 2.37; H17 -1.48 1.99 2.55; H18 -2.60 1.61 3.91; O19 0.59 -1.46 2.69; Si20 1.85 -1.19 1.61; I21 3.73 -0.08 3.12; Si(s) -2.71 0.39 0.14; Ni(s) 0.98 -1.83 -0.89; Si(s) 2.92 -2.82 0.14; Si(s) 1.13 0.40 -0.01"}, "run_times": ["a search for a fragment's poses with the learned potential PET-MAD (129 atoms): 1,165 s on 16 vCPUs (AMD EPYC).", "relaxations with a learned potential, and not DFT (129 atoms): 25 s on one shared H100.", "rev-vdW-DF2 relaxation of a slab, 6 runs (108 to 129 atoms): 33 to 929 s each on 16 vCPUs (AMD EPYC, Intel Xeon).", "rev-vdW-DF2 single point on a slab, with a search for lower electronic states, 4 runs (108 to 129 atoms): 26 to 414 s each on 16 vCPUs (AMD EPYC).", "r²SCAN+rVV10 single point on a slab, with a search for lower electronic states, 2 runs (108 to 129 atoms): 154 to 224 s each on 16 vCPUs (AMD EPYC).", "optB88-vdW single point on a slab, with a search for lower electronic states, 2 runs (108 to 129 atoms): 47 to 213 s each on 16 vCPUs (AMD EPYC, Intel Xeon).", "RPBE single point on a slab, with a search for lower electronic states, 2 runs (108 to 129 atoms): 34 to 65 s each on 16 vCPUs (AMD EPYC).", "rev-vdW-DF2 force constants of an adsorbate by finite differences in the DFT code, 4 runs (129 atoms): 502 to 1,849 s each on 16 vCPUs (AMD EPYC, Intel Xeon)."]}